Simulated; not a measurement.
{"formula": "Zn2Al3", "space_group": "C2/m", "property": "orbital make-up of the electronic states", "method": {"name": "r²SCAN, with Löwdin's projections of the states", "program": "our DFT code", "known_error": "In our tests on 61 crystals, our DFT code and VASP agreed within 0.05 eV on a centre and 1 point on a share nine times in ten, but another choice of orbitals often changes a share by 10 to 60% of itself, and typically moves a centre by 0.1 eV, or by 0.3 for an early metal's d and 0.7 for a metal's p."}, "notes": ["Our DFT code projects the states on free atoms' orbitals, made orthogonal by Löwdin's method, and our own script averages over energy, so counts and shares are approximate.", "A shell's centre is the mean energy of the middle 80% of its filled states, over all its element's atoms, and its marks are the means around their 10% and 90% points. Its count includes its share of the bonds, so a formally empty shell has one too.", "In our tests against measurement (in arXiv:1505.05245 and arXiv:2007.11150), r²SCAN put the d states of Zn and Cd 1.6 to 3.2 eV too high.", "Energies are from the Fermi level, and states are counted down to −17 eV. A shell may have gaps between its marks, so its centre is a mean and needn't be a level. Weight in a distant band can pull a mark far out, and the centre too.", "Densities of states are of both spins, and are converged to about 5%, except beside narrow peaks and in dips. Those at the Fermi level are averaged over about 0.1 eV, so beside a steep edge they take in its tail."], "caution": "Some of these results are doubtful; see the notes after them.", "structure": {"cell": {"a": 14.185, "b": 2.83, "c": 8.299, "beta": 109.71}, "sites": [["Zn", "4i", 0.1938, 0, 0.3625], ["Zn", "4i", 0.2867, 0, 0.1389], ["Al", "4i", 0.0235, 0, 0.7637], ["Al", "4i", 0.3976, 0, 0.9239], ["Al", "4i", 0.3998, 0, 0.4628]], "relaxed_in": "r²SCAN", "starting_structure": "a calculated one from the Alexandria database"}, "values": {"filled_shells": {"Zn 3d": {"electrons_per_atom": 9.9, "centre_eV": -7.98, "lower_mark_eV": -8.5, "upper_mark_eV": -7.4}, "Al 3p": {"electrons_per_atom": 2.4, "centre_eV": -4.48, "lower_mark_eV": -9.0, "upper_mark_eV": -0.9}}, "states_at_the_fermi_level_per_eV_per_atom": 0.36, "mean_states_per_eV_per_atom_in_ranges_from_the_fermi_level": {"−1.5 to 0 eV": 0.32, "−0.3 to 0 eV": 0.32, "0 to 0.3 eV": 0.36, "0 to 1.5 eV": 0.35}, "shares_at_the_fermi_level_percent": {"Al 3p": 50, "Zn 3d": 1, "the rest": 48}, "states_at_the_fermi_level_per_eV_per_atom_of_its_element": {"Zn 3d": 0.013, "Al 3p": 0.3}}, "ground_state": {"method": "r²SCAN", "program": "our DFT code", "energy_above_hull_meV_per_atom": 59, "magnetic_order": "none"}, "notes_on_the_results": {"notes": ["Within 1.5 eV of the Fermi level the density of states, per eV and atom and averaged over about 0.1 eV, is highest (0.37) at +0.95 eV. Within 1.5 eV of the Fermi level it is lowest (0.28) at −0.35 eV.", "The rest of the states lies in shells that aren't named, such as most elements' outer s, or in no orbital, as between the atoms. At the Fermi level it is so large that the named shells are a poor description. Most metals' empty p shells aren't projected on, so their neighbours' counts and shares take in part of that weight."]}, "run_times": {"this_property": ["Our DFT code, r²SCAN single point with density of states (10 atoms, 845 k-points, 5,184-point k-mesh for the density of states): 44 s on 16 vCPUs (AMD EPYC)."]}}